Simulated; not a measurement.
{"material": "amorphous SiO₂/largely crystalline HfO₂ with an oxide layer of 75% V and 25% Lu", "family": "dipole layers between amorphous silica and largely crystalline hafnia", "design": {"dopant": "Lu", "codopant": "V", "share": 75}, "added_cations_1e14_per_cm2": {"Lu": 1.81, "V": 5.44}, "method": "Learned potentials made this structure. NEP89 quenched the two films, and PET-MAD relaxed them, and then, with every mass set to 25 u, melted the middle of the stack at 5000 K, held it at 3200 K for 4.5 ps, cooled it to 1400 K in 9 ps and then to 100 K, and relaxed it. r²SCAN at 500 eV (PAW, Γ point, dipole correction) then relaxed it for up to 12 steps, towards 0.12 eV/Å. Atoms tagged 0 stayed where the potentials put them, and those tagged 2 moved as one body. The undoped stacks' and crystalline oxides' values were calculated beforehand in the DFT code, with the same PAW files. A threshold shift is the vacuum step of a blank, which is the same stack with a layer of HfO₂, less this stack's.", "check_against_measurements": "This method missed its check: for six elements, differences between mean shifts were 0.32 V off, where 0.25 was allowed and predicting no change gives 0.44. That supports a large change's direction, and not its size. The other quantities are unchecked. No measured shift was compared for Lu. No measured shift was compared for V.", "limits": "There is no silicon channel, gate metal or fixed charge, and the layer was put at the interface by hand. The potentials have no explicit long-range electrostatics. PET-MAD's energies favour large dipoles more than r²SCAN's do, so it probably exaggerates differences between layers. The slab's free faces can set its gap. The melt's height is fixed by an assumed volume for each oxide, which the added thickness mostly repeats.", "note": "This is one small glass. Its step scatters from glass to glass by 0.6 to 1.2 V, depending on the layer, so only the mean of many is a prediction. A state's shares are as the DFT code divides it among the atoms, and another division would give other shares.", "zero_of_the_shifts": "The blank only adds HfO₂ to HfO₂, which should shift nothing, yet its vacuum step lies 0.26 ± 0.05 V from that of the stack with no layer, for an unknown cause. So the zero of these shifts is unsure by about that much, and those from the blank were mostly more negative than the measured ones. This layer's mean shift is negative from the blank and positive from the stack with no layer, so the calculation doesn't show which way it moves a threshold.", "threshold_shift_of_all_cells_V": {"mean": -0.112, "standard_error": 0.066, "cells": 127, "mean_from_the_stack_with_no_layer": 0.15}, "r2SCAN": {"vacuum_step_hafnia_less_silica_eV": -1.073, "slab_gap_eV": 1.883, "highest_filled_state_shares": {"O": 0.95, "Si": 0.0, "Hf": 0.05, "Lu": 0.0, "V": 0.0}, "lowest_empty_state_shares": {"O": 0.27, "Si": 0.01, "Hf": 0.01, "Lu": 0.0, "V": 0.71}, "threshold_shift_V": -0.629, "largest_force_left_eV_per_angstrom": 0.087, "dopants": {"Lu": {"effective_coordination_number": 5.36, "oxygen_bond_angstrom": 2.196, "share_of_its_oxygens_on_Si": 0.5, "share_of_its_oxygens_on_Hf": 0.4}, "V": {"effective_coordination_number": 3.77, "oxygen_bond_angstrom": 1.72, "share_of_its_oxygens_on_Si": 0.17, "share_of_its_oxygens_on_Hf": 0.65}}, "Si_O_Si_bridges": 44, "oxygens_on_one_Si": 8, "O_O_bonds": 0}, "structure_from_the_learned_potentials": {"cell_angstrom": [10.5, 10.5, 30.0], "elements": "O O O O O Si Si Si Si O Si Si O O O O O O O O Si Si O O Si Si O O O O Si O O Si Si O O Si O O Si Si Si Si O Si O O O O O O Si Si O O O Si O O O O O Si O O O O O Si O O Hf O Hf Hf Hf Hf O O O O O O O O O O O Hf O O O O O O O O O O O O O O Hf Hf Hf O O O O O Hf Hf Hf O O O O O Hf Hf Hf Hf Hf Hf O Hf O Hf Hf O O O O O Hf Hf O O Hf O O O O O O Lu Lu V O O O O O O O O O O O O V O V V O O V V", "tags": "01101001111001001110010101100011110000111111101110000111000000000011100122111121112121122122212112121221121221212121121212212222112211112122211211111111111111111111111111", "positions_angstrom": [[1.5, 6.109, 8.764], [5.091, 0.045, 16.73], [8.096, 10.472, 12.079], [9.453, 1.032, 5.437], [9.39, 8.952, 13.644], [4.208, 8.184, 6.442], [9.647, 2.476, 6.232], [9.574, 10.405, 12.786], [0.654, 10.345, 10.197], [3.805, 9.291, 10.785], [7.194, 4.542, 9.675], [3.072, 6.487, 8.63], [7.533, 4.379, 8.133], [10.024, 4.374, 14.824], [8.498, 3.562, 5.818], [2.8, 2.696, 7.756], [1.884, 0.956, 9.9], [10.299, 5.271, 12.344], [5.464, 7.517, 11.881], [9.347, 2.106, 7.795], [7.524, 4.675, 6.547], [9.23, 5.824, 11.292], [7.769, 8.031, 7.876], [3.761, 5.552, 14.352], [6.704, 9.218, 7.905], [0.386, 7.323, 9.063], [8.031, 6.662, 12.033], [3.265, 4.152, 5.672], [8.193, 6.123, 6.162], [9.105, 8.671, 5.636], [0.588, 4.967, 13.693], [4.379, 2.986, 12.342], [9.662, 0.479, 9.809], [5.835, 3.403, 11.859], [9.963, 10.041, 5.948], [0.976, 9.902, 5.429], [5.645, 8.907, 6.72], [2.952, 1.328, 8.62], [5.704, 0.507, 11.228], [3.971, 6.917, 20.381], [6.493, 6.317, 11.611], [3.931, 7.767, 11.358], [6.752, 0.778, 12.422], [2.846, 6.833, 14.112], [9.941, 6.818, 10.257], [2.338, 2.895, 6.199], [6.93, 2.383, 12.537], [3.586, 6.728, 10.16], [6.51, 5.987, 10.004], [3.351, 7.867, 7.795], [0.69, 3.065, 6.067], [9.98, 10.101, 7.57], [4.397, 5.188, 6.31], [4.948, 10.208, 10.068], [5.925, 9.164, 9.318], [6.106, 4.939, 12.382], [5.934, 4.643, 6.107], [2.359, 10.478, 6.044], [3.961, 5.355, 7.878], [3.424, 9.337, 5.622], [2.252, 0.192, 7.676], [2.692, 1.472, 5.449], [4.458, 0.77, 8.884], [8.807, 7.499, 6.769], [10.143, 7.243, 7.632], [4.354, 6.725, 5.695], [0.895, 8.824, 9.531], [8.595, 4.543, 10.514], [6.187, 3.404, 10.245], [9.003, 0.622, 8.352], [7.481, 0.161, 7.922], [2.982, 7.538, 12.643], [3.904, 5.023, 24.142], [5.054, 3.272, 24.567], [7.932, 8.512, 20.41], [5.596, 3.31, 19.349], [0.413, 6.796, 19.014], [8.575, 2.011, 17.597], [10.304, 3.282, 24.571], [1.496, 10.442, 20.84], [2.218, 9.894, 16.945], [6.894, 1.69, 18.672], [2.612, 3.28, 24.518], [7.928, 3.889, 16.716], [5.375, 5.024, 22.753], [8.388, 6.354, 15.271], [1.996, 1.738, 18.636], [5.374, 8.525, 22.751], [10.301, 10.281, 24.566], [3.246, 1.118, 17.125], [7.859, 10.279, 24.517], [7.901, 8.529, 22.559], [5.375, 1.527, 22.748], [9.208, 3.747, 19.52], [2.61, 10.277, 24.514], [9.9, 1.262, 19.111], [6.085, 0.287, 13.867], [2.654, 1.532, 22.559], [2.51, 2.209, 15.717], [2.652, 8.531, 22.554], [4.422, 1.6, 18.805], [5.052, 10.276, 24.564], [5.049, 6.774, 24.566], [4.734, 7.064, 17.171], [5.476, 6.645, 19.054], [1.24, 10.282, 23.041], [2.962, 1.554, 20.493], [7.903, 5.028, 22.562], [10.3, 6.778, 24.567], [1.547, 3.672, 13.632], [7.858, 6.782, 24.517], [9.423, 9.96, 21.097], [6.493, 3.276, 23.041], [5.581, 10.306, 19.17], [1.243, 3.282, 23.043], [4.292, 4.873, 18.897], [6.74, 6.787, 20.863], [7.904, 1.531, 22.56], [6.703, 10.118, 20.803], [7.862, 3.279, 24.518], [2.907, 5.044, 20.429], [3.902, 8.525, 24.14], [9.152, 8.528, 24.145], [8.051, 5.03, 20.464], [6.489, 6.775, 23.042], [9.156, 5.028, 24.146], [2.608, 6.78, 24.51], [3.908, 1.525, 24.142], [1.513, 6.757, 20.83], [0.526, 3.166, 19.004], [6.491, 10.277, 23.041], [0.124, 8.531, 22.755], [4.059, 3.254, 20.747], [6.773, 5.07, 18.882], [6.511, 8.467, 18.86], [4.082, 10.312, 20.639], [9.156, 1.531, 24.146], [2.768, 8.672, 20.405], [0.126, 1.534, 22.755], [2.653, 5.026, 22.557], [1.238, 6.78, 23.038], [1.164, 10.375, 14.61], [9.238, 6.74, 20.138], [0.124, 5.03, 22.753], [9.712, 1.239, 13.642], [1.274, 6.331, 14.224], [9.192, 9.155, 18.819], [0.413, 2.232, 14.999], [3.629, 3.51, 14.179], [9.063, 5.028, 16.215], [6.712, 3.498, 20.934], [10.313, 3.109, 17.078], [1.503, 3.195, 20.863], [10.254, 8.35, 16.117], [1.05, 8.722, 19.249], [5.151, 2.352, 15.49], [9.812, 5.871, 17.464], [3.085, 7.999, 15.26], [0.349, 10.145, 11.789], [7.596, 1.242, 16.015], [10.141, 0.633, 16.552], [2.124, 7.112, 17.634], [0.668, 9.873, 16.057], [3.865, 9.03, 18.59], [3.351, 8.015, 17.023], [6.018, 0.926, 15.5], [7.628, 8.936, 15.681], [1.427, 4.986, 18.986], [8.835, 8.122, 15.071], [10.283, 10.145, 19.723]]}, "structure_after_r2SCAN": {"cell_angstrom": [10.5, 10.5, 30.0], "elements": "O O O O O Si Si Si Si O Si Si O O O O O O O O Si Si O O Si Si O O O O Si O O Si Si O O Si O O Si Si Si Si O Si O O O O O O Si Si O O O Si O O O O O Si O O O O O Si O O Hf O Hf Hf Hf Hf O O O O O O O O O O O Hf O O O O O O O O O O O O O O Hf Hf Hf O O O O O Hf Hf Hf O O O O O Hf Hf Hf Hf Hf Hf O Hf O Hf Hf O O O O O Hf Hf O O Hf O O O O O O Lu Lu V O O O O O O O O O O O O V O V V O O V V", "tags": "01101001111001001110010101100011110000111111101110000111000000000011100122111121112121122122212112121221121221212121121212212222112211112122211211111111111111111111111111", "positions_angstrom": [[1.5, 6.109, 8.764], [5.464, 0.083, 16.662], [8.22, 10.42, 12.102], [9.453, 1.032, 5.437], [9.614, 8.974, 13.691], [4.208, 8.184, 6.442], [9.647, 2.476, 6.232], [9.713, 10.392, 12.786], [0.689, 10.348, 10.16], [3.866, 9.323, 10.804], [7.283, 4.559, 9.685], [3.072, 6.487, 8.63], [7.533, 4.379, 8.133], [10.188, 4.416, 14.706], [8.498, 3.562, 5.818], [2.8, 2.696, 7.756], [1.898, 0.981, 9.893], [10.448, 5.424, 12.286], [5.495, 7.491, 11.889], [9.347, 2.106, 7.795], [7.524, 4.675, 6.547], [9.301, 5.91, 11.28], [7.769, 8.031, 7.876], [3.922, 5.692, 14.332], [6.704, 9.218, 7.905], [0.41, 7.355, 9.041], [8.085, 6.684, 12.053], [3.265, 4.152, 5.672], [8.193, 6.123, 6.162], [9.105, 8.671, 5.636], [0.747, 5.08, 13.62], [4.534, 2.942, 12.346], [9.686, 0.478, 9.801], [5.984, 3.377, 11.868], [9.963, 10.041, 5.948], [0.976, 9.902, 5.429], [5.645, 8.907, 6.72], [2.952, 1.328, 8.62], [5.835, 0.502, 11.193], [4.388, 7.119, 20.272], [6.553, 6.313, 11.635], [3.98, 7.785, 11.337], [6.886, 0.755, 12.388], [2.97, 6.943, 14.1], [9.936, 6.937, 10.239], [2.338, 2.895, 6.199], [7.091, 2.358, 12.529], [3.611, 6.746, 10.15], [6.56, 5.978, 10.032], [3.351, 7.867, 7.795], [0.69, 3.065, 6.067], [9.98, 10.101, 7.57], [4.397, 5.188, 6.31], [4.994, 10.228, 10.064], [5.934, 9.154, 9.316], [6.219, 4.914, 12.408], [5.934, 4.643, 6.107], [2.359, 10.478, 6.044], [3.961, 5.355, 7.878], [3.424, 9.337, 5.622], [2.252, 0.192, 7.676], [2.692, 1.472, 5.449], [4.458, 0.77, 8.884], [8.807, 7.499, 6.769], [10.143, 7.243, 7.632], [4.354, 6.725, 5.695], [0.957, 8.848, 9.473], [8.7, 4.611, 10.499], [6.327, 3.384, 10.264], [9.003, 0.622, 8.352], [7.481, 0.161, 7.922], [3.011, 7.587, 12.606], [4.339, 5.249, 24.002], [5.489, 3.498, 24.427], [8.345, 8.751, 20.282], [6.029, 3.538, 19.204], [0.829, 6.968, 18.89], [8.943, 2.058, 17.474], [10.739, 3.508, 24.431], [1.908, 10.67, 20.683], [2.674, 10.136, 16.819], [7.306, 1.83, 18.579], [3.047, 3.506, 24.378], [8.204, 3.953, 16.759], [5.809, 5.249, 22.613], [8.732, 6.43, 15.358], [2.417, 1.996, 18.465], [5.808, 8.751, 22.611], [10.735, 10.507, 24.426], [3.662, 1.395, 16.959], [8.293, 10.505, 24.377], [8.335, 8.755, 22.419], [5.81, 1.752, 22.608], [9.699, 4.041, 19.531], [3.044, 10.502, 24.374], [10.316, 1.525, 19.019], [6.23, 0.287, 13.848], [3.088, 1.758, 22.419], [2.684, 2.393, 15.612], [3.086, 8.756, 22.414], [4.843, 1.811, 18.657], [5.486, 10.501, 24.424], [5.484, 6.999, 24.426], [5.153, 7.294, 16.994], [5.873, 6.889, 18.922], [1.674, 10.507, 22.901], [3.375, 1.779, 20.343], [8.337, 5.253, 22.422], [10.735, 7.004, 24.427], [1.744, 3.815, 13.49], [8.292, 7.008, 24.377], [9.853, 10.179, 20.99], [6.928, 3.502, 22.901], [5.973, 10.506, 19.076], [1.677, 3.508, 22.903], [4.715, 5.096, 18.751], [7.144, 7.038, 20.735], [8.339, 1.757, 22.42], [7.114, 10.342, 20.688], [8.296, 3.505, 24.378], [3.344, 5.252, 20.286], [4.337, 8.75, 24.0], [9.587, 8.754, 24.005], [8.456, 5.296, 20.341], [6.923, 7.001, 22.902], [9.59, 5.254, 24.006], [3.043, 7.006, 24.37], [4.342, 1.751, 24.002], [1.928, 6.964, 20.68], [0.923, 3.399, 18.868], [6.925, 10.503, 22.901], [0.558, 8.756, 22.615], [4.497, 3.469, 20.591], [7.191, 5.335, 18.756], [6.917, 8.696, 18.74], [4.473, 10.529, 20.515], [9.591, 1.756, 24.006], [3.15, 8.876, 20.262], [0.56, 1.76, 22.615], [3.088, 5.251, 22.417], [1.672, 7.005, 22.898], [1.472, 10.468, 14.494], [9.639, 7.019, 19.981], [0.558, 5.255, 22.613], [9.887, 1.248, 13.595], [1.406, 6.414, 14.257], [9.522, 9.498, 18.673], [0.642, 2.329, 14.848], [3.805, 3.642, 14.148], [9.402, 5.034, 16.239], [7.135, 3.733, 20.781], [10.577, 3.296, 16.94], [1.93, 3.402, 20.71], [10.695, 8.47, 16.123], [1.391, 8.928, 19.12], [5.269, 2.36, 15.552], [10.214, 5.923, 17.42], [3.277, 8.152, 15.178], [0.44, 10.115, 11.748], [7.879, 1.356, 15.877], [10.515, 0.753, 16.466], [2.581, 7.304, 17.598], [1.09, 10.003, 15.982], [4.267, 9.173, 18.506], [3.756, 8.218, 16.91], [6.296, 0.985, 15.445], [8.038, 9.011, 15.849], [1.876, 5.181, 18.841], [9.197, 8.175, 15.179], [10.677, 10.38, 19.599]]}, "run_times": ["melt and quench of 2 cells with the learned potential PET-MAD, 64 runs (170 atoms): 2,165 to 5,495 s each on 4 vCPUs (AMD EPYC, Intel Xeon).", "r²SCAN relaxation, 128 runs (170 atoms): 115 to 897 s each on 16 vCPUs (AMD EPYC, Intel Xeon).", "HSE06 single point, 4 runs (170 atoms): 672 to 1,406 s each on 16 vCPUs (AMD EPYC, Intel Xeon)."]}